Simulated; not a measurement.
{"formula": "La6CuIn5", "space_group": "Cmmm", "property": "plasma frequency and Fermi velocity", "method": {"name": "r²SCAN", "program": "The DFT code and BoltzTraP2 26.3.1", "known_error": "In our tests on 28 metals, its plasma frequencies missed the measured ones by 13% in the median and were mostly too high, most of all in the magnets Fe and FeSn, at 1.7 and 2.6 times the measured."}, "notes": ["BoltzTraP2 interpolated the bands from 13107 irreducible k-points. The sums over the Fermi surface are at 300 K, without spin–orbit coupling. The plasma frequency is Drude's, unscreened. All electrons are taken to have one mean free path λ, which isn't calculated. Correlations that make electrons heavier are left out."], "values": {"plasma_frequency_eV": 2.37, "rms_fermi_velocity_1e5_m_per_s": 2.83, "resistivity_times_mean_free_path_1e-16_ohm_m2": 31.3, "lowest_plasma_frequency_eV": 2.29, "highest_plasma_frequency_eV": 2.5, "resistivity_times_mean_free_path_along_best_axis_1e-16_ohm_m2": 28.6, "resistivity_times_mean_free_path_along_worst_axis_1e-16_ohm_m2": 33.5}, "structure": {"cell": {"a": 5.537, "b": 16.631, "c": 7.859}, "sites": [["La", "4k", 0, 0, 0.238], ["La", "8n", 0, 0.3396, 0.2427], ["Cu", "2b", 0.5, 0, 0], ["In", "2c", 0.5, 0, 0.5], ["In", "4i", 0, 0.1678, 0], ["In", "4j", 0, 0.1695, 0.5]], "relaxed_in": "r²SCAN", "starting_structure": "a calculated one from the Alexandria database"}, "ground_state": {"method": "r²SCAN", "program": "dft", "energy_above_hull_meV_per_atom": 58, "magnetic_order": "none"}, "notes_on_the_results": {"notes": ["The plasma frequency is 2.50 eV along b, 2.33 along a and 2.29 along c, with a root mean square of 2.37. On their own k-mesh, these sums have 0.81 states per eV and atom at the Fermi level.", "The resistivity times λ is 28.6 × 10⁻¹⁶ Ω m² along a, 32.2 along c and 33.5 along b, with a harmonic mean of 31.3."]}, "run_times": {"this_property": ["r²SCAN single point with band energies, 24 runs (12 atoms, 144 k-points): from 13 s (bands at 45 k-points) to 1.8 min (bands at 1,544 k-points) on 16 vCPUs (AMD EPYC), summing to 25 min.", "BoltzTraP2, band interpolation and Boltzmann transport, 5 runs (12 atoms): from 4 s (7 bands, 45 irreducible k-points) to 28 s (9 bands, 1,734 irreducible k-points) on 4 vCPUs (Intel Xeon), summing to 52 s.", "BoltzTraP2, band interpolation and Boltzmann transport, 2 runs (12 atoms, 9 bands): 89 s (4,632 irreducible k-points) and 13 min (13,107 irreducible k-points) on 32 vCPUs (AMD EPYC).", "Together these used 14 vCPU-hours."]}}